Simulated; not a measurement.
{"formula": "Sr2PdPt2", "space_group": "Immm", "property": "phonon-limited electrical resistivity", "method": {"name": "Harmonic phonons and their coupling to the electrons by linear response in r²SCAN, without spin–orbit coupling, and then the Boltzmann equation, whose result our own script scales to the converged plasma energy", "program": "dft", "known_error": "In our tests it gave 0.35 to 1.6 times the measured resistivities of 37 compounds, and typically 0.85 times."}, "notes": ["The mesh of phonons stands for a supercell 13 Å wide. The electrons' smearing of 0.4 eV, with which the phonons were calculated, can hide a weak charge-density wave. For the sums over the Fermi surface, the phonons and their coupling were interpolated onto a much denser mesh.", "The resistivity that is given without an axis is the inverse of the conductivity's mean over directions, the mean free path is a mean too, and the plasma energy a root mean square.", "Spin–orbit coupling is left out, which may matter with Pt.", "In our tests on 20 superconductors, λ in r²SCAN was typically 1.5 times the value inferred from experiment."], "structure": {"cell": {"a": 4.636, "b": 5.494, "c": 9.086}, "sites": [["Sr", "4i", 0, 0, 0.3047], ["Pd", "2b", 0, 0.5, 0.5], ["Pt", "4g", 0, 0.2552, 0]], "relaxed_in": "r²SCAN", "starting_structure": "a calculated one from the Alexandria database"}, "values": {"resistivity_300K_microohm_cm": 23, "resistivity_by_axis_300K_microohm_cm": {"a": 18, "b": 20, "c": 36}, "resistivity_rise_300K_percent_per_K": 0.34, "resistivity_77K_microohm_cm": 4.7, "resistivity_of_8nm_wire_along_best_of_three_axes_300K_microohm_cm": 35, "current_weighted_mean_free_path_300K_nm": 16, "drude_lifetime_300K_fs": 20, "electronic_thermal_conductivity_by_wiedemann_franz_300K_W_per_m_K": 32, "plasma_energy_eV": 3.3, "plasma_energy_by_axis_eV": {"a": 3.8, "b": 3.4, "c": 2.5}, "root_mean_square_fermi_speed_1e6_m_per_s": 0.48, "states_of_both_spins_at_fermi_level_per_eV_per_atom": 0.41, "electron_phonon_coupling_lambda": 0.33, "transport_electron_phonon_coupling": 0.26, "phonon_energy_below_which_half_of_the_transport_coupling_lies_meV": 10, "phonon_energy_below_which_half_of_the_resistivity_at_77K_lies_meV": 9.7}, "ground_state": {"method": "r²SCAN", "program": "dft", "energy_above_hull_meV_per_atom": 15, "magnetic_order": "none"}, "notes_on_the_results": {"notes": ["In μΩ cm, the resistivity is 1207 times the transport coupling, λ_tr, over the square of the plasma energy in eV, times 0.98 for how fully 300 K excites the phonons, and times 0.77 for the rest: the current favours the states that scatter least, and the bands change within kT of the Fermi level. The rise with temperature and the value at 77 K are by Ziman's formula, which at 77 K lay 10 to 80% above the full Boltzmann equation in our tests.", "The wire is a square one along a, the best of three directions at right angles, whose walls scatter every electron diffusely. Wires in other directions may differ: in our two tests on cubic metals, they gave up to 7% more in NiAl, and about twice as much in ReO₃.", "The mean free path isn't scaled to the converged plasma energy, and its convergence with the mesh for the Fermi surface wasn't checked. With an eighth of the points on the mesh for the Fermi surface, the resistivity comes out within 1%, and the wire's differs by under 1%. The density of states on the mesh for the Fermi surface is 8% above the converged one, so λ is probably about as much too high. The figure that is given for the states at the Fermi level is the converged one, and not the mesh's. There were 2 runs, in which the phonons' mesh, the k-points and the Fermi surface's mesh stood for supercells of the following widths. At 13, 39 and 104 Å, the Fermi surface wasn't well resolved, and λ was 0.32. The run at 13, 39 and 156 Å gave this result. The phonons' own mesh wasn't refined. At q = (0, 0.5, 0.5) and q = (0.5, 0, 0.5) in the reciprocal axes of the cell that is given, where a distortion would double the primitive cell, the phonons are merely interpolated, so an instability there could be missed."]}, "run_times": {"this_property": ["r²SCAN single point, 2 runs (5 atoms): 6 s (75 k-points) and 21 s (784 k-points) on 4 vCPUs (Intel Xeon).", "r²SCAN relaxation (5 atoms, 320 k-points, 2 steps): 15 s on 4 vCPUs (Intel Xeon).", "r²SCAN DFPT electron–phonon coupling with its ground state, Boltzmann resistivity and Eliashberg equations, 2 runs (5 atoms, 432 k-points, 16-point q-mesh): 46 min (8,192-point fine k- and q-mesh) and 56 min (27,648-point fine k- and q-mesh) on 60 vCPUs (Intel Xeon).", "Together these used 102 vCPU-hours."]}}